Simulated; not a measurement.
{"formula": "RhAs3", "space_group": "Im-3", "property": "relaxed structure and ground state", "method": {"name": "r²SCAN+D4", "program": "dft", "in_general": "The crystal is relaxed with density functional theory in a plane-wave PAW code, using r²SCAN+D4, with spin. That is r²SCAN, a meta-GGA functional, with the D4 correction for dispersion forces. DFT starts from a learned potential's guess (PET-MAD or PET-OMat) where that lies near the starting structure, and from the starting structure too where the guess goes far. A few collinear magnetic orders are tried wherever a moment survives, and the relaxation keeps the starting symmetry unless such an order lowers it. All this is at 0 K, for perfectly ordered crystals, without zero-point energy, spin–orbit coupling or a Hubbard U. D4 adds an attraction between pairs of atoms, whose strength goes by their elements, their numbers of neighbours and their estimated charges, and a term for triples. For many elements the pairs' strength can change abruptly with the number of neighbours, which put steps of up to 40 meV per atom in the energies of their measured crystals as we scaled the cells. Such steps turned up with Be, Na, Mg, K, Ca, Cr, Mn, Fe, Co, Ni, Rb, Sr, Tc, Ru, Pd, In, Sn, Cs, Ba, Eu, Re, Os, Tl and Pb, though seldom with some of them. Smaller ones, of up to about 7 meV per atom, also turned up with some of the other elements, most often Mo and W."}, "structure": {"cell": {"a": 8.469}, "sites": [["Rh", "8c", 0.25, 0.25, 0.25], ["As", "24g", 0, 0.1457, 0.3484]], "relaxed_in": "r²SCAN+D4", "starting_structure": "a measured one from the Crystallography Open Database", "before_relaxation": {"space_group": "Im-3", "cell": {"a": 8.451}, "sites": [["Rh", "8c", 0.25, 0.25, 0.25], ["As", "24g", 0, 0.1459, 0.3483]]}}, "values": {"volume_Å3_per_atom": 18.98, "density_g_per_cm3": 7.17, "formation_energy_eV_per_atom": -0.504, "band_gap_eV": 0.0, "magnetic_order": "none"}, "measured": ["Measured at an unlisted temperature: a = 8.451 Å (Acta Chemica Scandinavica A 28, 99, 1974; COD 9015095). The relaxed volume is 0.6% larger. In the measured cell, the relaxed fractional coordinates put every atom within 0.01 Å of its measured place."], "notes_on_the_results": {"notes": ["Relaxed RhAs₃: space group Im-3, 16 atoms in the primitive cell, 18.98 Å³ per atom, 7.17 g/cm³", "Neighbours: Rh has 6 As at 2.44 Å [RhAs₆ octahedron, angles 84 to 96°]. As has 2 Rh at 2.44 Å and 2 As at 2.47 and 2.57 Å.", "Formation energy: −0.504 eV per atom, from fcc Rh (space group Fm-3m) and grey As (space group R-3m).", "Magnetism: no moments survive from a start with parallel spins.", "Band gap (r²SCAN+D4): none, or under 0.05 eV, as the valence and conduction bands touch or nearly do. The density of states at the Fermi level, averaged over about 0.1 eV, is under 0.02 per eV per atom."]}, "run_times": {"this_calculation": ["r²SCAN+D4 single point, 4 runs (16 atoms): from 5 s (5×5×5 k-mesh, light settings) to 11 s (7×7×7 k-mesh) on 4 vCPUs (AMD EPYC), summing to 31 s.", "r²SCAN+D4 relaxation (16 atoms, 5×5×5 k-mesh, 5 steps): 9 s on 16 vCPUs (Intel Xeon).", "r²SCAN+D4 single point with band energies, 2 runs (16 atoms, 6×6×6 k-mesh): 13 s (bands at 151 k-points) and 17 s (bands at 59 k-points) on 16 vCPUs.", "r²SCAN+D4 single point with band energies (16 atoms, 6×6×6 k-mesh, bands at 16 k-points): 11 s on 4 vCPUs (AMD EPYC).", "Together these used 13 vCPU-minutes."]}}